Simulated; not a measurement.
{"formula": "Sr2CdReO6", "space_group": "C2/m", "property": "band gap", "method": {"name": "HSE06, without phonons or spin–orbit coupling", "program": "dft", "known_error": "In our one test on a magnet of a 4d or 5d metal HSE06's gap was about 2 eV wider than the measured one, and in 44 magnetic insulators of 3d metals it missed by 0.7 eV on average."}, "notes": ["Whether the gap is direct is judged in the zone of the magnetic cell, which is twice as large as the crystal's primitive cell and folds its bands.", "Spin–orbit coupling, which is left out, may change this gap.", "An atomic sphere holds only a third to three quarters of a 4d or 5d ion's spin.", "The remaining notes are on the crystal's structure and ground state.", "The magnetic orders were compared without spin–orbit coupling, which is strong on Re, and can change which is lowest.", "r²SCAN can choose the wrong magnetic order, or give one to a crystal that really has none."], "caution": "Some of these results are doubtful; see the notes after them.", "structure": {"cell": {"a": 9.901, "b": 5.781, "c": 5.841, "beta": 125.39}, "sites": [["Sr", "4i", 0.2476, 0, 0.7318], ["Cd", "2a", 0, 0, 0], ["Re", "2d", 0, 0.5, 0.5], ["O", "4i", 0.2785, 0, 0.1912], ["O", "8j", 0.051, 0.2649, 0.3219]], "relaxed_in": "r²SCAN", "starting_structure": "a calculated one from the Alexandria database"}, "values": {"band_gap_eV": 1.39, "gap_type": "indirect", "least_direct_gap_eV": 1.48, "band_gap_with_spin_orbit_eV": null, "sizes_of_the_largest_moments_within_atomic_spheres_μB": {"Re": 0.43}}, "ground_state": {"method": "r²SCAN", "program": "dft", "energy_above_hull_meV_per_atom": 29, "band_gap_eV": 0.19, "band_gap_with_spin_orbit_eV": 0.21, "magnetic_order": "antiferromagnetic", "kind_of_order_is_decided_in_this_method": false}, "notes_on_the_results": {"notes": ["HSE06 can hold up moments and open a false gap in a compound of a 4d or 5d metal that is really a metal, as many ruthenates and molybdates are.", "HSE06 with spin–orbit coupling isn't set up here for magnets. The change that the coupling makes in r²SCAN would leave a gap of 1.41 eV, but what it does to this partly filled shell there needn't hold in HSE06.", "The remaining notes are on the crystal's structure and ground state.", "The crystal's relaxation began in space group R-3 with 10 atoms in the primitive cell, and didn't keep that symmetry.", "Against the structure on which the magnetic orders were first compared, the lowest one's relaxation strains the crystal by up to 2.9% and shifts atoms by up to 0.33 Å."]}, "run_times": {"this_property": ["HSE06 single point with band energies, 2 runs (20 atoms, 32 k-points, bands at 7 k-points, spin-polarised): 1.7 to 2.8 min each on 16 vCPUs (Intel Xeon)."]}}